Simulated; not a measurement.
{"material": "amorphous SiO₂/largely crystalline HfO₂ with an oxide layer of 50% Ga and 50% Mo", "family": "dipole layers between amorphous silica and largely crystalline hafnia", "design": {"dopant": "Ga", "codopant": "Mo", "share": 50}, "added_cations_1e14_per_cm2": {"Ga": 3.63, "Mo": 3.63}, "method": "Learned potentials made this structure. NEP89 quenched the two films, and PET-MAD relaxed them, and then, with every mass set to 25 u, melted the middle of the stack at 5000 K, held it at 3200 K for 4.5 ps, cooled it to 1400 K in 9 ps and then to 100 K, and relaxed it. r²SCAN at 500 eV (PAW, Γ point, dipole correction) then relaxed it for up to 12 steps, towards 0.12 eV/Å. Atoms tagged 0 stayed where the potentials put them, and those tagged 2 moved as one body. The undoped stacks' and crystalline oxides' values were calculated beforehand in the DFT code, with the same PAW files. A threshold shift is the vacuum step of a blank, which is the same stack with a layer of HfO₂, less this stack's.", "check_against_measurements": "This method missed its check: for six elements, differences between mean shifts were 0.32 V off, where 0.25 was allowed and predicting no change gives 0.44. That supports a large change's direction, and not its size. The other quantities are unchecked. No measured shift was compared for Ga. No measured shift was compared for Mo.", "limits": "There is no silicon channel, gate metal or fixed charge, and the layer was put at the interface by hand. The potentials have no explicit long-range electrostatics. PET-MAD's energies favour large dipoles more than r²SCAN's do, so it probably exaggerates differences between layers. The slab's free faces can set its gap. The melt's height is fixed by an assumed volume for each oxide, which the added thickness mostly repeats.", "note": "This is one small glass. Its step scatters from glass to glass by 0.6 to 1.2 V, depending on the layer, so only the mean of many is a prediction. A state's shares are as the DFT code divides it among the atoms, and another division would give other shares.", "zero_of_the_shifts": "The blank only adds HfO₂ to HfO₂, which should shift nothing, yet its vacuum step lies 0.26 ± 0.05 V from that of the stack with no layer, for an unknown cause. So the zero of these shifts is unsure by about that much, and those from the blank were mostly more negative than the measured ones.", "threshold_shift_of_all_cells_V": {"mean": -0.004, "standard_error": 0.075, "cells": 128, "mean_from_the_stack_with_no_layer": 0.261}, "r2SCAN": {"vacuum_step_hafnia_less_silica_eV": -1.071, "slab_gap_eV": 2.771, "highest_filled_state_shares": {"O": 0.95, "Si": 0.0, "Hf": 0.05, "Mo": 0.0, "Ga": 0.0}, "lowest_empty_state_shares": {"O": 0.39, "Si": 0.0, "Hf": 0.02, "Mo": 0.59, "Ga": 0.01}, "threshold_shift_V": 0.12, "largest_force_left_eV_per_angstrom": 0.594, "dopants": {"Ga": {"effective_coordination_number": 3.88, "oxygen_bond_angstrom": 1.84, "share_of_its_oxygens_on_Si": 0.47, "share_of_its_oxygens_on_Hf": 0.2}, "Mo": {"effective_coordination_number": 3.91, "oxygen_bond_angstrom": 1.785, "share_of_its_oxygens_on_Si": 0.12, "share_of_its_oxygens_on_Hf": 0.38}}, "Si_O_Si_bridges": 43, "oxygens_on_one_Si": 9, "O_O_bonds": 0}, "structure_from_the_learned_potentials": {"cell_angstrom": [10.5, 10.5, 30.0], "elements": "O O O O Si O O Si O O O Si O O Si O O Si O O O O O O O O O O Si O Si O Si O O Si O Si O O O O Si O Si O O Si O O Si Si Si O O Si O O O O O Si Si O Si Si O Si Si Si O O O O O O O O O O Hf Hf Hf Hf Hf O Hf O O Hf Hf O O O O O O O O Hf O O O Hf Hf O Hf O O Hf Hf O Hf O O Hf O O O O O O Hf O O Hf Hf Hf O O Hf Hf Hf O Hf O O O O O O O O O O Mo O O O O O O O O Ga Ga O Ga O O Mo Mo O Mo O O O O O Ga", "tags": "01000010101100001000110010110110011101110110101010101000111111100011011021212121222121112212122222112212122111122221211112211211211122221111122111111111111111111111111111", "positions_angstrom": [[1.927, 1.31, 7.839], [7.304, 7.961, 11.124], [3.949, 4.829, 6.068], [0.362, 1.265, 5.718], [1.901, 1.433, 6.206], [4.692, 8.739, 5.584], [6.456, 5.431, 10.161], [2.369, 4.428, 6.198], [9.003, 2.372, 14.588], [0.579, 6.617, 7.642], [0.57, 6.323, 11.968], [3.507, 4.57, 12.526], [9.398, 4.539, 7.419], [5.057, 4.369, 8.269], [8.849, 8.543, 6.264], [2.846, 0.21, 5.692], [0.908, 8.988, 12.405], [0.757, 1.27, 8.956], [10.086, 7.746, 5.542], [2.122, 8.178, 6.063], [9.047, 9.969, 12.25], [6.426, 6.214, 12.762], [7.41, 8.107, 5.631], [7.438, 3.297, 8.644], [5.512, 2.882, 10.373], [5.612, 6.641, 6.877], [4.667, 7.786, 9.622], [2.143, 7.713, 10.433], [5.364, 5.053, 6.838], [10.0, 3.903, 12.393], [1.854, 1.93, 11.62], [6.166, 9.104, 7.702], [8.04, 3.655, 7.167], [0.778, 1.158, 12.595], [0.083, 4.948, 9.776], [9.686, 9.129, 9.006], [9.86, 1.13, 8.151], [0.027, 10.257, 12.974], [3.026, 0.861, 11.317], [0.963, 2.135, 10.241], [2.357, 2.89, 5.644], [8.411, 9.879, 9.707], [7.129, 6.304, 11.344], [6.804, 4.389, 6.357], [8.693, 3.543, 13.383], [1.598, 4.3, 7.653], [4.02, 8.891, 11.829], [5.981, 8.136, 6.394], [5.42, 0.723, 12.377], [1.528, 5.65, 5.443], [4.402, 10.454, 11.415], [9.491, 1.085, 6.564], [6.138, 3.975, 9.431], [8.904, 10.156, 6.112], [3.611, 9.394, 7.89], [0.962, 7.053, 6.124], [0.88, 7.638, 15.233], [9.904, 8.129, 10.422], [8.652, 5.799, 11.34], [0.577, 9.987, 9.175], [2.396, 3.441, 11.949], [8.459, 9.047, 11.093], [3.705, 7.54, 10.932], [8.875, 8.168, 7.838], [4.966, 9.235, 8.781], [0.256, 5.11, 8.157], [0.856, 2.939, 18.858], [10.108, 5.153, 11.347], [3.306, 9.262, 6.29], [0.833, 7.789, 11.346], [5.066, 10.371, 9.9], [8.444, 2.309, 6.344], [2.612, 6.596, 24.495], [2.706, 2.768, 20.511], [2.608, 1.347, 24.498], [4.5, 0.461, 18.627], [6.11, 9.037, 24.554], [7.844, 5.488, 18.963], [4.357, 1.387, 22.544], [4.399, 5.46, 19.016], [9.611, 5.225, 23.023], [4.361, 2.64, 24.128], [0.862, 7.889, 24.125], [9.608, 4.153, 19.173], [7.859, 7.89, 24.125], [7.743, 0.266, 18.924], [0.898, 6.815, 20.417], [9.54, 0.261, 20.807], [7.86, 1.389, 22.543], [0.861, 2.639, 24.126], [0.837, 1.585, 20.376], [2.611, 9.037, 24.557], [0.881, 0.0, 19.068], [0.862, 4.111, 22.737], [0.856, 1.388, 22.541], [2.611, 3.788, 24.555], [9.609, 6.594, 24.496], [7.858, 6.639, 22.541], [4.616, 2.994, 18.63], [2.71, 9.52, 19.255], [6.109, 6.596, 24.495], [9.611, 3.785, 24.549], [6.153, 7.988, 20.644], [2.613, 10.475, 23.028], [9.448, 9.6, 18.893], [6.11, 1.347, 24.498], [6.11, 5.226, 23.024], [3.998, 2.301, 15.838], [9.617, 5.531, 20.87], [7.944, 6.921, 20.365], [4.43, 1.67, 20.431], [7.86, 9.362, 22.738], [6.11, 10.476, 23.028], [9.611, 9.034, 24.549], [6.111, 3.787, 24.552], [7.853, 1.612, 20.446], [4.358, 6.637, 22.538], [2.56, 8.074, 20.719], [9.803, 8.06, 20.244], [9.615, 2.765, 20.662], [4.913, 8.748, 14.484], [4.36, 4.11, 22.738], [4.36, 7.888, 24.125], [2.598, 4.431, 16.992], [2.767, 0.276, 20.838], [7.861, 2.64, 24.126], [6.152, 9.396, 19.144], [6.169, 4.291, 19.356], [4.36, 9.36, 22.739], [4.351, 8.348, 18.953], [2.548, 4.259, 19.121], [4.359, 6.903, 20.44], [9.612, 10.475, 23.026], [0.864, 9.362, 22.739], [2.611, 5.225, 23.025], [7.86, 4.112, 22.736], [6.027, 0.228, 20.836], [6.076, 2.823, 20.783], [6.133, 5.525, 20.93], [8.306, 7.868, 14.516], [0.814, 5.414, 18.957], [9.611, 1.343, 24.498], [0.86, 6.636, 22.541], [2.596, 5.488, 20.844], [3.672, 6.024, 11.692], [1.683, 8.167, 16.72], [6.726, 2.054, 16.562], [2.372, 9.751, 16.887], [2.908, 4.841, 14.083], [7.82, 8.278, 18.799], [6.125, 6.533, 15.699], [9.353, 1.017, 17.05], [5.89, 9.177, 16.998], [1.332, 2.756, 15.194], [5.862, 2.486, 12.11], [9.66, 8.639, 15.302], [7.773, 2.994, 18.938], [5.02, 1.76, 17.279], [8.334, 4.777, 14.349], [9.288, 3.794, 17.049], [8.543, 2.35, 16.361], [5.094, 7.967, 15.946], [7.587, 2.883, 12.466], [2.76, 3.588, 15.456], [4.827, 3.77, 12.899], [1.567, 7.816, 18.516], [3.363, 7.34, 16.402], [10.294, 10.155, 14.538], [10.176, 8.79, 17.101], [7.417, 6.326, 14.285]]}, "structure_after_r2SCAN": {"cell_angstrom": [10.5, 10.5, 30.0], "elements": "O O O O Si O O Si O O O Si O O Si O O Si O O O O O O O O O O Si O Si O Si O O Si O Si O O O O Si O Si O O Si O O Si Si Si O O Si O O O O O Si Si O Si Si O Si Si Si O O O O O O O O O O Hf Hf Hf Hf Hf O Hf O O Hf Hf O O O O O O O O Hf O O O Hf Hf O Hf O O Hf Hf O Hf O O Hf O O O O O O Hf O O Hf Hf Hf O O Hf Hf Hf O Hf O O O O O O O O O O Mo O O O O O O O O Ga Ga O Ga O O Mo Mo O Mo O O O O O Ga", "tags": "01000010101100001000110010110110011101110110101010101000111111100011011021212121222121112212122222112212122111122221211112211211211122221111122111111111111111111111111111", "positions_angstrom": [[1.927, 1.31, 7.839], [7.335, 7.945, 11.255], [3.949, 4.829, 6.068], [0.362, 1.265, 5.718], [1.901, 1.433, 6.206], [4.692, 8.739, 5.584], [6.506, 5.485, 10.151], [2.369, 4.428, 6.198], [9.578, 2.28, 14.389], [0.579, 6.617, 7.642], [0.643, 6.33, 11.927], [3.506, 4.634, 12.409], [9.398, 4.539, 7.419], [5.057, 4.369, 8.269], [8.849, 8.543, 6.264], [2.846, 0.21, 5.692], [0.958, 9.034, 12.302], [0.757, 1.27, 8.956], [10.086, 7.746, 5.542], [2.122, 8.178, 6.063], [9.095, 10.017, 12.221], [6.675, 6.012, 12.856], [7.41, 8.107, 5.631], [7.438, 3.297, 8.644], [5.546, 3.029, 10.511], [5.612, 6.641, 6.877], [4.714, 7.794, 9.593], [2.18, 7.704, 10.379], [5.364, 5.053, 6.838], [10.066, 3.881, 12.281], [1.896, 1.971, 11.55], [6.166, 9.104, 7.702], [8.04, 3.655, 7.167], [0.841, 1.192, 12.522], [0.152, 4.941, 9.755], [9.668, 9.13, 9.01], [9.86, 1.13, 8.151], [0.094, 10.299, 12.908], [3.06, 0.898, 11.238], [0.96, 2.172, 10.205], [2.357, 2.89, 5.644], [8.38, 9.839, 9.724], [7.217, 6.274, 11.38], [6.804, 4.389, 6.357], [8.896, 3.387, 13.358], [1.598, 4.3, 7.653], [4.028, 8.901, 11.798], [5.981, 8.136, 6.394], [5.418, 0.718, 12.377], [1.528, 5.65, 5.443], [4.411, 10.47, 11.39], [9.491, 1.085, 6.564], [6.159, 4.023, 9.446], [8.904, 10.156, 6.112], [3.611, 9.394, 7.89], [0.962, 7.053, 6.124], [1.621, 7.858, 14.802], [9.917, 8.121, 10.412], [8.74, 5.81, 11.251], [0.558, 9.994, 9.194], [2.454, 3.496, 11.788], [8.482, 9.036, 11.128], [3.74, 7.559, 10.876], [8.875, 8.168, 7.838], [4.966, 9.235, 8.781], [0.256, 5.11, 8.157], [1.803, 3.138, 18.427], [10.182, 5.16, 11.305], [3.306, 9.262, 6.29], [0.872, 7.8, 11.299], [5.09, 10.382, 9.886], [8.444, 2.309, 6.344], [3.546, 6.842, 24.039], [3.636, 2.995, 20.091], [3.542, 1.593, 24.042], [5.319, 0.619, 18.217], [7.044, 9.282, 24.098], [8.785, 5.668, 18.514], [5.291, 1.632, 22.088], [5.333, 5.636, 18.564], [10.544, 5.471, 22.568], [5.294, 2.886, 23.672], [1.795, 8.134, 23.669], [10.574, 4.384, 18.691], [8.793, 8.135, 23.669], [8.632, 0.43, 18.566], [1.826, 7.043, 19.957], [10.477, 0.497, 20.371], [8.793, 1.635, 22.087], [1.794, 2.884, 23.67], [1.767, 1.796, 19.927], [3.544, 9.283, 24.101], [1.804, 0.195, 18.639], [1.795, 4.356, 22.281], [1.79, 1.634, 22.086], [3.544, 4.034, 24.099], [10.542, 6.839, 24.04], [8.791, 6.885, 22.085], [5.516, 3.156, 18.198], [3.614, 9.719, 18.822], [7.042, 6.841, 24.04], [10.544, 4.03, 24.093], [7.04, 8.2, 20.2], [3.546, 10.721, 22.573], [10.352, 9.809, 18.5], [7.044, 1.592, 24.042], [7.044, 5.471, 22.569], [4.949, 2.369, 15.34], [10.561, 5.758, 20.407], [8.859, 7.119, 19.912], [5.343, 1.881, 19.987], [8.793, 9.608, 22.282], [7.044, 10.721, 22.572], [10.544, 9.279, 24.093], [7.044, 4.033, 24.096], [8.778, 1.84, 19.993], [5.292, 6.882, 22.083], [3.515, 8.301, 20.296], [10.698, 8.275, 19.846], [10.515, 2.993, 20.173], [5.8, 8.572, 14.204], [5.294, 4.356, 22.282], [5.293, 8.133, 23.67], [3.572, 4.405, 16.567], [3.679, 0.498, 20.398], [8.794, 2.886, 23.67], [7.049, 9.59, 18.716], [7.089, 4.497, 18.866], [5.294, 9.606, 22.283], [5.244, 8.481, 18.426], [3.485, 4.442, 18.665], [5.269, 7.094, 19.979], [10.545, 10.721, 22.57], [1.798, 9.607, 22.283], [3.544, 5.471, 22.569], [8.793, 4.357, 22.281], [6.914, 0.451, 20.396], [7.03, 3.05, 20.291], [7.071, 5.734, 20.453], [9.049, 7.529, 14.199], [1.764, 5.63, 18.479], [10.544, 1.589, 24.042], [1.793, 6.882, 22.085], [3.524, 5.721, 20.383], [3.816, 6.018, 11.544], [2.453, 8.342, 16.292], [7.587, 2.051, 16.31], [3.133, 9.924, 16.341], [2.952, 5.044, 13.893], [8.709, 8.467, 18.362], [6.852, 6.602, 15.815], [10.286, 1.204, 16.908], [6.743, 9.401, 16.581], [2.245, 2.589, 14.944], [5.928, 2.464, 12.202], [10.258, 8.436, 15.093], [8.71, 3.148, 18.368], [5.839, 1.898, 16.847], [8.512, 4.512, 14.448], [10.283, 3.975, 16.618], [9.377, 2.483, 16.224], [5.842, 8.075, 15.787], [7.667, 2.76, 12.569], [3.582, 3.586, 15.002], [4.694, 3.651, 13.05], [2.435, 8.072, 18.132], [4.069, 7.425, 16.052], [10.419, 10.146, 14.466], [10.963, 8.746, 16.799], [7.867, 6.181, 14.26]]}, "run_times": ["melt and quench of 2 cells with the learned potential PET-MAD, 64 runs (170 atoms): 2,516 to 6,238 s each on 4 vCPUs (AMD EPYC, Intel Xeon).", "r²SCAN relaxation, 128 runs (170 atoms): 104 to 777 s each on 16 vCPUs (AMD EPYC, Intel Xeon).", "HSE06 single point, 4 runs (170 atoms): 717 to 987 s each on 16 vCPUs (AMD EPYC, Intel Xeon)."]}